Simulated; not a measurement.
{"material": "amorphous SiO₂/largely crystalline HfO₂ with an oxide layer of 50% Ac and 50% Ge", "family": "dipole layers between amorphous silica and largely crystalline hafnia", "design": {"dopant": "Ge", "codopant": "Ac", "share": 50}, "added_cations_1e14_per_cm2": {"Ac": 3.63, "Ge": 3.63}, "method": "Learned potentials made this structure. NEP89 quenched the two films, and PET-MAD relaxed them, and then, with every mass set to 25 u, melted the middle of the stack at 5000 K, held it at 3200 K for 4.5 ps, cooled it to 1400 K in 9 ps and then to 100 K, and relaxed it. r²SCAN at 500 eV (PAW, Γ point, dipole correction) then relaxed it for up to 12 steps, towards 0.12 eV/Å. Atoms tagged 0 stayed where the potentials put them, and those tagged 2 moved as one body. The undoped stacks' and crystalline oxides' values were calculated beforehand in the DFT code, with the same PAW files. A threshold shift is the vacuum step of a blank, which is the same stack with a layer of HfO₂, less this stack's.", "check_against_measurements": "This method missed its check: for six elements, differences between mean shifts were 0.32 V off, where 0.25 was allowed and predicting no change gives 0.44. That supports a large change's direction, and not its size. The other quantities are unchecked. No measured shift was compared for Ac. No measured shift was compared for Ge.", "limits": "There is no silicon channel, gate metal or fixed charge, and the layer was put at the interface by hand. The potentials have no explicit long-range electrostatics. PET-MAD's energies favour large dipoles more than r²SCAN's do, so it probably exaggerates differences between layers. The slab's free faces can set its gap. The melt's height is fixed by an assumed volume for each oxide, which the added thickness mostly repeats.", "note": "This is one small glass. Its step scatters from glass to glass by 0.6 to 1.2 V, depending on the layer, so only the mean of many is a prediction. A state's shares are as the DFT code divides it among the atoms, and another division would give other shares.", "zero_of_the_shifts": "The blank only adds HfO₂ to HfO₂, which should shift nothing, yet its vacuum step lies 0.26 ± 0.05 V from that of the stack with no layer, for an unknown cause. So the zero of these shifts is unsure by about that much, and those from the blank were mostly more negative than the measured ones.", "threshold_shift_of_all_cells_V": {"mean": -0.442, "standard_error": 0.082, "cells": 124, "mean_from_the_stack_with_no_layer": -0.177}, "r2SCAN": {"vacuum_step_hafnia_less_silica_eV": 0.043, "slab_gap_eV": 3.852, "highest_filled_state_shares": {"O": 0.94, "Si": 0.0, "Hf": 0.05, "Ge": 0.0, "Ac": 0.0}, "lowest_empty_state_shares": {"O": 0.59, "Si": 0.18, "Hf": 0.11, "Ge": 0.1, "Ac": 0.03}, "threshold_shift_V": -1.461, "largest_force_left_eV_per_angstrom": 1.028, "dopants": {"Ac": {"effective_coordination_number": 5.34, "oxygen_bond_angstrom": 2.517, "share_of_its_oxygens_on_Si": 0.36, "share_of_its_oxygens_on_Hf": 0.68}, "Ge": {"effective_coordination_number": 4.37, "oxygen_bond_angstrom": 1.796, "share_of_its_oxygens_on_Si": 0.31, "share_of_its_oxygens_on_Hf": 0.5}}, "Si_O_Si_bridges": 41, "oxygens_on_one_Si": 14, "O_O_bonds": 0}, "structure_from_the_learned_potentials": {"cell_angstrom": [10.5, 10.5, 30.0], "elements": "O O O O O O Si O O O O O Si Si O O Si O O Si O O Si Si O O O Si O Si Si O O O O O Si O O O Si O O Si Si Si O Si Si Si Si Si O O Si Si O O O O O Si O O Si O O O O O O O Hf O Hf Hf O Hf Hf Hf O Hf O O O O O O O Hf Hf O Hf Hf O O O O Hf O O O Hf O O O O Hf O O O O O Hf O O O Hf Hf Hf O Hf O O O Hf Hf O O O O O O O O O O Hf Hf O O O Hf O O O Ge O O O Ac O Ac O Ac O O Ac O O Ge O Ge O Ge O", "tags": "1101110100001111010000111111010101100110101000101111100111111001100000012111212122221221212121112122112121121112211121111222212211221222212111221111111111111111111111", "positions_angstrom": [[7.512, 5.973, 12.765], [4.26, 1.452, 10.89], [5.738, 10.232, 6.529], [6.029, 8.063, 13.238], [3.251, 5.983, 15.935], [6.156, 0.097, 11.876], [6.43, 6.566, 7.758], [2.117, 5.948, 12.116], [1.25, 0.537, 7.642], [0.655, 1.933, 5.522], [3.642, 8.702, 6.968], [6.142, 5.999, 9.279], [6.17, 1.347, 14.575], [5.222, 6.96, 10.235], [10.052, 1.226, 9.341], [3.883, 9.063, 12.329], [0.728, 7.141, 8.159], [2.227, 2.002, 9.631], [9.621, 7.134, 5.612], [8.644, 1.46, 8.497], [10.139, 5.967, 7.916], [3.02, 0.403, 5.85], [5.98, 6.419, 13.032], [9.105, 2.239, 13.375], [0.395, 6.731, 15.261], [8.721, 2.222, 11.758], [10.127, 6.205, 12.031], [4.909, 5.89, 15.92], [0.461, 9.756, 5.417], [5.481, 9.099, 12.085], [0.999, 1.764, 8.679], [5.813, 8.436, 10.638], [2.16, 6.698, 7.506], [0.914, 7.164, 9.79], [8.326, 4.69, 10.727], [4.944, 6.432, 7.043], [1.363, 0.512, 6.026], [7.776, 2.492, 9.355], [9.956, 8.322, 17.221], [7.773, 0.113, 8.271], [3.313, 0.797, 9.794], [8.379, 9.39, 6.1], [7.697, 1.814, 14.175], [7.14, 9.61, 7.157], [4.124, 10.233, 6.907], [3.674, 7.267, 7.678], [5.112, 1.865, 13.456], [10.28, 2.947, 6.507], [1.034, 6.837, 11.407], [10.007, 7.987, 15.635], [2.381, 9.537, 12.006], [7.796, 3.178, 10.826], [0.922, 1.546, 15.612], [0.056, 8.493, 7.563], [9.87, 8.713, 6.11], [5.479, 1.613, 11.898], [10.097, 0.949, 13.324], [1.141, 8.448, 11.949], [5.89, 1.831, 16.08], [2.78, 10.235, 15.96], [8.404, 7.802, 15.199], [9.252, 5.818, 6.56], [8.962, 2.128, 7.045], [8.419, 7.502, 10.709], [8.559, 6.124, 11.515], [9.746, 4.379, 5.916], [3.961, 7.389, 9.273], [6.796, 8.162, 7.821], [7.65, 5.815, 6.965], [4.055, 0.388, 8.4], [0.745, 3.134, 7.822], [2.439, 10.099, 10.463], [5.237, 6.701, 23.053], [0.66, 6.555, 19.016], [3.138, 0.638, 19.857], [7.647, 1.736, 17.199], [5.236, 2.817, 24.526], [6.601, 10.052, 20.482], [3.487, 4.113, 24.156], [10.141, 5.022, 20.256], [1.737, 2.818, 24.529], [6.988, 9.364, 24.154], [10.487, 0.335, 22.768], [6.987, 2.864, 22.572], [4.712, 9.569, 20.025], [5.24, 8.07, 24.524], [5.237, 0.01, 24.578], [10.29, 3.23, 19.026], [3.485, 2.863, 22.572], [2.171, 6.042, 17.713], [3.487, 9.364, 24.154], [8.53, 1.397, 20.84], [6.985, 4.114, 24.156], [0.342, 8.068, 20.418], [2.044, 9.35, 20.253], [5.358, 4.654, 16.868], [3.487, 0.336, 22.764], [9.214, 6.805, 20.847], [8.735, 6.7, 23.054], [10.49, 8.114, 22.568], [9.846, 9.718, 19.827], [8.982, 5.362, 18.318], [10.487, 9.361, 24.155], [1.56, 1.378, 20.947], [3.488, 5.586, 22.767], [4.115, 0.919, 18.056], [5.531, 1.288, 20.945], [1.737, 6.7, 23.052], [3.541, 2.627, 19.702], [3.373, 4.886, 18.74], [6.595, 2.884, 18.471], [8.738, 8.069, 24.525], [8.737, 0.01, 24.583], [6.934, 2.889, 20.506], [5.319, 5.712, 14.313], [7.873, 10.188, 16.299], [10.488, 2.861, 22.574], [8.68, 9.485, 18.157], [10.388, 1.316, 19.768], [3.365, 4.266, 20.766], [1.575, 0.904, 18.421], [5.238, 1.45, 23.054], [3.488, 8.113, 22.569], [1.737, 5.259, 24.579], [5.237, 5.26, 24.581], [4.485, 3.087, 17.885], [1.737, 1.45, 23.056], [8.738, 2.819, 24.529], [5.629, 7.199, 16.54], [3.312, 7.648, 18.346], [8.733, 5.26, 24.582], [6.986, 5.586, 22.766], [1.929, 6.879, 21.052], [6.991, 8.114, 22.569], [1.737, 8.068, 24.523], [6.99, 0.338, 22.766], [1.738, 0.009, 24.582], [3.536, 7.916, 20.349], [10.486, 4.114, 24.158], [3.059, 2.764, 16.569], [5.099, 6.81, 20.895], [6.94, 0.285, 18.694], [8.739, 1.451, 23.057], [10.485, 5.586, 22.768], [9.824, 3.579, 13.781], [5.093, 6.182, 11.658], [7.644, 9.317, 14.73], [9.34, 0.924, 18.024], [1.44, 4.356, 20.836], [8.786, 3.18, 16.503], [9.207, 9.628, 11.227], [0.078, 9.288, 14.837], [4.73, 9.36, 16.97], [5.469, 4.241, 20.5], [6.813, 6.034, 19.191], [6.305, 2.911, 11.409], [0.881, 4.609, 16.837], [1.245, 4.889, 14.222], [8.278, 9.542, 13.161], [8.295, 4.303, 20.623], [2.27, 1.199, 16.791], [6.025, 10.182, 14.617], [9.851, 4.099, 17.49], [2.017, 0.122, 13.124], [0.835, 0.281, 14.427], [7.358, 8.429, 19.324]]}, "structure_after_r2SCAN": {"cell_angstrom": [10.5, 10.5, 30.0], "elements": "O O O O O O Si O O O O O Si Si O O Si O O Si O O Si Si O O O Si O Si Si O O O O O Si O O O Si O O Si Si Si O Si Si Si Si Si O O Si Si O O O O O Si O O Si O O O O O O O Hf O Hf Hf O Hf Hf Hf O Hf O O O O O O O Hf Hf O Hf Hf O O O O Hf O O O Hf O O O O Hf O O O O O Hf O O O Hf Hf Hf O Hf O O O Hf Hf O O O O O O O O O O Hf Hf O O O Hf O O O Ge O O O Ac O Ac O Ac O O Ac O O Ge O Ge O Ge O", "tags": "1101110100001111010000111111010101100110101000101111100111111001100000012111212122221221212121112122112121121112211121111222212211221222212111221111111111111111111111", "positions_angstrom": [[7.698, 6.02, 12.606], [4.423, 1.803, 10.662], [5.738, 10.232, 6.529], [6.431, 8.207, 13.046], [3.414, 6.388, 15.698], [6.298, 0.3, 11.59], [6.43, 6.566, 7.758], [2.216, 5.729, 11.996], [1.25, 0.537, 7.642], [0.655, 1.933, 5.522], [3.642, 8.702, 6.968], [6.142, 5.999, 9.279], [6.295, 1.46, 14.316], [5.267, 7.04, 10.217], [10.062, 1.192, 9.322], [4.222, 9.251, 12.488], [0.728, 7.141, 8.159], [2.187, 1.949, 9.676], [9.621, 7.134, 5.612], [8.644, 1.46, 8.497], [10.139, 5.967, 7.916], [3.02, 0.403, 5.85], [6.228, 6.572, 12.932], [9.301, 2.384, 13.288], [0.826, 7.12, 15.596], [8.938, 2.375, 11.67], [10.28, 6.502, 12.04], [5.045, 6.376, 15.786], [0.461, 9.756, 5.417], [5.771, 9.284, 11.982], [0.999, 1.764, 8.679], [5.827, 8.539, 10.528], [2.16, 6.698, 7.506], [0.996, 7.199, 9.778], [8.63, 4.836, 10.589], [4.944, 6.432, 7.043], [1.363, 0.512, 6.026], [7.889, 2.606, 9.305], [10.081, 8.865, 17.136], [7.773, 0.113, 8.271], [3.426, 0.888, 9.8], [8.379, 9.39, 6.1], [7.833, 2.002, 14.065], [7.14, 9.61, 7.157], [4.124, 10.233, 6.907], [3.674, 7.267, 7.678], [5.221, 2.0, 13.227], [10.28, 2.947, 6.507], [1.273, 6.795, 11.378], [10.273, 8.35, 15.611], [2.721, 9.568, 12.05], [8.026, 3.346, 10.755], [1.119, 2.16, 15.327], [0.056, 8.493, 7.563], [9.87, 8.713, 6.11], [5.656, 1.816, 11.679], [10.33, 1.135, 13.322], [1.64, 8.342, 11.965], [5.877, 1.9, 15.793], [2.696, 10.84, 15.636], [8.74, 8.026, 15.023], [9.252, 5.818, 6.56], [8.962, 2.128, 7.045], [8.568, 7.643, 10.573], [8.766, 6.289, 11.395], [9.746, 4.379, 5.916], [3.961, 7.389, 9.273], [6.796, 8.162, 7.821], [7.65, 5.815, 6.965], [4.055, 0.388, 8.4], [0.745, 3.134, 7.822], [2.789, 10.085, 10.504], [5.162, 7.223, 22.743], [0.646, 7.009, 18.752], [3.116, 1.196, 19.659], [7.634, 2.151, 16.834], [5.161, 3.339, 24.216], [6.591, 10.597, 20.186], [3.412, 4.635, 23.846], [10.096, 5.513, 19.992], [1.662, 3.34, 24.219], [6.913, 9.886, 23.844], [10.412, 0.856, 22.458], [6.912, 3.385, 22.262], [4.693, 10.061, 19.732], [5.164, 8.591, 24.214], [5.162, 0.532, 24.268], [10.145, 3.673, 18.842], [3.41, 3.384, 22.262], [2.04, 6.673, 17.278], [3.412, 9.886, 23.844], [8.374, 1.817, 20.513], [6.91, 4.635, 23.846], [0.306, 8.558, 20.095], [2.002, 9.869, 19.958], [5.516, 5.242, 16.849], [3.412, 0.857, 22.454], [9.178, 7.309, 20.543], [8.66, 7.222, 22.744], [10.415, 8.636, 22.258], [9.802, 10.224, 19.607], [8.995, 5.853, 18.03], [10.412, 9.883, 23.845], [1.49, 1.854, 20.68], [3.413, 6.108, 22.457], [3.952, 1.483, 17.785], [5.425, 1.809, 20.621], [1.662, 7.221, 22.742], [3.388, 3.204, 19.498], [3.246, 5.491, 18.441], [6.595, 3.248, 18.146], [8.662, 8.59, 24.215], [8.662, 0.532, 24.273], [6.902, 3.382, 20.177], [5.598, 5.991, 14.273], [7.896, 10.417, 16.044], [10.413, 3.383, 22.264], [8.65, 9.957, 17.929], [10.359, 1.766, 19.481], [3.272, 4.971, 20.438], [1.522, 1.483, 18.171], [5.163, 1.972, 22.744], [3.413, 8.635, 22.26], [1.662, 5.781, 24.269], [5.162, 5.781, 24.271], [4.493, 3.759, 17.844], [1.662, 1.972, 22.746], [8.663, 3.341, 24.219], [5.72, 7.757, 16.311], [3.229, 8.241, 17.967], [8.658, 5.781, 24.272], [6.91, 6.108, 22.456], [1.903, 7.38, 20.748], [6.916, 8.636, 22.259], [1.662, 8.59, 24.213], [6.914, 0.86, 22.456], [1.663, 0.531, 24.272], [3.473, 8.44, 19.971], [10.411, 4.635, 23.848], [3.214, 3.416, 16.315], [4.902, 7.17, 20.591], [6.858, 0.71, 18.321], [8.664, 1.973, 22.747], [10.41, 6.108, 22.458], [9.967, 3.764, 13.656], [5.19, 6.33, 11.67], [7.792, 9.45, 14.526], [9.286, 1.372, 17.731], [1.374, 4.844, 20.594], [8.746, 3.654, 16.232], [9.745, 9.643, 11.338], [0.343, 9.554, 14.683], [4.905, 10.005, 16.66], [5.389, 4.658, 19.872], [6.826, 6.563, 18.915], [6.53, 3.134, 11.342], [0.914, 4.863, 16.739], [1.465, 4.803, 14.315], [8.409, 9.84, 12.99], [8.207, 4.823, 20.342], [2.398, 1.854, 16.634], [6.141, 10.306, 14.295], [9.801, 4.513, 17.276], [2.12, 0.236, 12.938], [1.197, 0.577, 14.447], [7.32, 8.96, 19.145]]}, "run_times": ["melt and quench of 2 cells with the learned potential PET-MAD, 64 runs (166 atoms): 2,563 to 6,130 s each on 4 vCPUs (AMD EPYC, Intel Xeon).", "r²SCAN relaxation, 128 runs (166 atoms): 280 to 3,673 s each on 16 vCPUs (AMD EPYC, Intel Xeon).", "HSE06 single point, 4 runs (166 atoms): 729 to 1,142 s each on 16 vCPUs (AMD EPYC)."]}